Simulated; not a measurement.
{"formula": "Ni2PtAl3", "space_group": "P4/mmm", "property": "optical response and colour of a metal", "method": {"name": "r²SCAN", "program": "dft", "known_error": "In our tests on 21 metals, its reflectance near 633 nm missed the measured one by 4 percentage points in the median, but by 19 to 28 in copper, TiN and AuAl₂, and in an earlier test by 38 in VN."}, "notes": ["The spectrum is that of independent particles, without local fields or spin–orbit coupling. The free electrons' damping isn't calculated, but taken as 0.1 eV. The transitions between bands are smeared by 0.1 eV, and their lifetimes, which would smooth peaks and dips, are left out.", "A reflectance is a flat surface's at normal incidence, and the colour is that of its mirror reflection in daylight. They and ε are means over polarisations. The film is free-standing and has that mean ε, and the sunlight is AM1.5G. The sphere is far smaller than the wavelength, and a value for a range is a mean over photon energy. The dip is the lowest clear local minimum from 390 to 750 nm, and its place is only rough.", "The lowest plasmon is taken as the first energy at which ε₁ rises through zero with an ε₂ under 2, or under 5 if that zero is sharp. The strongest peak of energy loss can lie far higher. Over 8 eV ε₁ often grazes zero, so the plasmon can be many eV wide, and another zero could have counted. Its energy hasn't been tested against measurement."], "caution": "The crystal's structure or ground state is in some doubt; see the notes after the results.", "structure": {"cell": {"a": 2.929, "c": 8.834}, "sites": [["Ni", "2g", 0, 0, 0.3405], ["Pt", "1a", 0, 0, 0], ["Al", "1d", 0.5, 0.5, 0.5], ["Al", "2h", 0.5, 0.5, 0.1851]], "relaxed_in": "r²SCAN", "starting_structure": "a calculated one from the Materials Project"}, "values": {"unscreened_plasma_energy_of_free_electrons_eV": 6.72, "least_unscreened_plasma_energy_over_polarisations_eV": 6.22, "polarisation_of_plasmon_and_onset": "across c", "lowest_plasmon_eV": 19.28, "interband_onset_eV": null, "reflectance_percent": {"450 nm": 48, "550 nm": 39, "633 nm": 38, "650 nm": 41}, "permittivity_at_633_nm": {"ε1": -0.18, "ε2": 7.6}, "dip_in_reflectance": {"wavelength_nm": 610, "reflectance_percent": 36}, "interband_ε2": {"0.5 eV": 39, "0.75 eV": 23, "1 eV": 8.3, "1.25 eV": 5.4, "1.5 eV": 5.3, "2 eV": 7.3, "3 eV": 11, "5 eV": 7.8}, "plasmonic_quality_−ε1/ε2_at_633_nm": 0.02, "colour_CIELAB": {"L*": 69, "a*": 2, "b*": -9, "C*": 9}, "sunlight_absorbed_by_an_opaque_piece_percent": 36, "daylight_through_a_10_nm_film_percent": 40, "width_of_hyperbolic_range_eV": 0.0, "absorption_of_a_small_sphere_in_water_um2_per_um3": {"400 to 700 nm": 21, "700 to 1350 nm": 7.9}, "mean_interband_ε2_from_800_to_2500_nm": 14}, "ground_state": {"method": "r²SCAN", "program": "dft", "energy_above_hull_meV_per_atom": 48, "magnetic_order": "none"}, "notes_on_the_results": {"notes": ["The free electrons' plasma energy is 6.72 eV (7.0 across c and 6.2 along c). The plasmon is given for light polarised across c, where the crystal conducts best. That polarisation's ε₁ first rises through zero at 1.97 eV, but with an ε₂ of 8.1 that is too damped to count as a plasmon. The lowest zero that is sharp, or has little loss, is the plasmon at 19.28 eV.", "Up to 8 eV, the mean ε₂ of the transitions between bands has a local peak of 14 at 2.7 eV. For light polarised across c, the ε₂ of the transitions between bands is already over 1 at 0.3 eV, the lowest energy that is looked at, so no onset is given. A clear window, in which it stays under 1 just above the plasmon, is looked for only where the plasmon lies under 5 eV.", "At 633 nm, depending on the polarisation, it reflects 39% across c and 36% along c, a contrast of 3 points.", "Between 0.5 and 5 eV, a small sphere of it in water absorbs with its most prominent peak at 1.82 eV, where its cross-section for each volume is 28 μm² per μm³ and ε is −3.7 + 5.9i for the polarisation that absorbs most. By 5 eV that cross-section has risen further, to 49. The sphere's plasmon needs ε₁ near −3.5 and a small ε₂.", "From 3.42 eV to 3.52 eV, ε₁ is negative for one polarisation and positive for another, and that is the widest of several such stretches. But to count as hyperbolic it has to be larger in size than ε₂ in both, and no such range is 0.05 eV wide. Within that stretch it comes nearest at 3.44 eV, where ε is 0.21 + 7.6i across c and −0.07 + 9.6i along c.", "The remaining notes are on the crystal's structure and ground state.", "Another structure of this formula, one from Alexandria in space group P-3m1, lies 15 meV per atom below the crystal."]}, "run_times": {"this_property": ["r²SCAN single point with independent-particle optics (6 atoms, 768 k-points, 192-point k-mesh for the optics, 73 bands, k·p interpolation between the k-points): 54 s on 4 vCPUs (Intel Xeon)."]}}